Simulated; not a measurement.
{"step": "NH3* + O* → NH2* + OH*", "face": "CoSi₂(110)", "about": "Part of a network of reactions for the thermal atomic layer deposition of CoSi2 on itself. The slab was cut from the crystal at rev-vdW-DF2's lattice (a = 5.349 Å), and is 7.6 Å thick, with its lowest 60% of atoms held and Co and Si outermost. In rev-vdW-DF2 its surface energy is 16% above that of the lowest face that was tried, (111), at chemical potentials midway between those of the film's equilibria with its two neighbouring solids. In rev-vdW-DF2's tests of this slab with Cl, CO and an adatom, a finer k-mesh than the energies' moved an energy of adsorption by up to 0.03 eV (1.8%), a wider cell (where the site was the same) by 0.02 eV (1.3%), and more held layers by 0.03 eV (1.8%), where the percentages are of those energies' mean size.", "method": "Plane-wave PAW DFT in our DFT code. rev-vdW-DF2 made the structures and vibrations, from starts that learned potentials proposed, and r²SCAN+rVV10, optB88-vdW and RPBE are single points on those structures. optB88-vdW is close kin to rev-vdW-DF2, so their agreement shows little, and RPBE has no dispersion, so it binds large fragments too weakly. A star marks what is adsorbed. Each fragment is alone in its cell on a clean face, where a film that grows is crowded and rough. Energies are electronic, with no zero-point energy unless they say so. The slab is Co30Si60, with its lowest 54 atoms held, in a cell of 1.21 nm² by 22.5 Å, with a dipole correction. Its k-mesh is 2×2 shifted for structures and 3×3 shifted for energies, which are extrapolated from a Gaussian smearing of 0.2 eV. Each energy had a search for lower electronic states. rev-vdW-DF2's also tested for a magnet, and the other methods have spin only where it found one. Wavenumbers are with the slab held still, so by the reduced mass the stretch of a bond to one of its atoms is too low, by up to about half where that atom is much the lighter. Reactants and products are each at their lowest found, and apart, from runs that aren't among those timed here. Atoms count as bonded within 1.22 times the sum of their covalent radii plus 0.1 Å, and hollows of different stacking aren't told apart.", "search": "The learned potential PET-MAD began 18 scans and 40 guesses with the bonds half made, and refined the lowest, which it also tried at 24 other places. Another learned potential climbed from 32 copies of the lowest tops. DFT tried 3 of the lowest paths, and a lower one may exist. Moves between sites and conformers are taken to be faster than the step. One calculator jumped between all these structures, which is the likely cause of any warning on its trajectory's energy.", "known_errors": ["Against 15 barriers of small molecules on Ru, Rh, Ir and NiAl, derived from measurements (three are those of functionals that match molecular beams, one of them RPBE), the mean absolute error was 0.41 eV (46% of the mean size) in rev-vdW-DF2, 0.50 (55%) in r²SCAN+rVV10, 0.35 (39%) in optB88-vdW and 0.16 (18%) in RPBE. On average rev-vdW-DF2 put the 7 from the gas 0.56 eV (77%) too low, the 5 splittings on the surface 0.29 eV (31%) too low and the 3 recombinations 0.28 eV (22%) too high. In rev-vdW-DF2, 29 differences between them of over 0.2 eV (0.87 on average) were 58% off, and 86% had the right sign. So rev-vdW-DF2 missed our pass mark (0.2 eV and 25%, with differences under 50% off and 85% right in sign). RPBE met it. Trends between faces are barely tested. No measured case had a halogen, a precursor or a large ligand, or was on Mo or a silicide.", "A random 162 steps were searched again on PET-MAD alone, about three times as hard and from another seed. In rev-vdW-DF2 its top was over 0.1 eV lower (about 14% of a typical barrier) in 24, and that much higher in 11. Only 10 of the lower ones were converged saddles that lead to the products, and those were at most 0.5 eV lower.", "As a test of the program alone, VASP made r²SCAN+rVV10 single points on the same structures for 1099 steps of smaller fragments without spin. Its barriers differed from our DFT code's by a mean 0.004 eV (0.6% of their mean size), and by at most 0.03."], "outcome": "The top is a saddle that was converged on DFT's forces, with a negative curvature along its mode. DFT relaxations from its two sides gave the structures before and after it. Those could stop at 0.05 eV/Å, so either may be a shelf and no true minimum.", "top_above_the_reactants_eV": {"rev-vdW-DF2": 0.8, "r²SCAN+rVV10": 0.73, "optB88-vdW": 0.87, "RPBE": 0.96, "range": "0.23 eV, 27% of their mean size (0.14 eV without RPBE)"}, "reaction_energy_eV": {"rev-vdW-DF2": 0.28, "r²SCAN+rVV10": 0.21, "optB88-vdW": 0.36, "RPBE": 0.44, "range": "0.23 eV, 71% of their mean size (0.15 eV without RPBE)", "signs": "agree"}, "rates": {"about": "By transition-state theory, at kT/h over the highest in free energy of the top and the two sides, with no tunnelling, diffusion or count of equivalent paths. Where two fragments meet, a constant is per site, and is to be multiplied by both coverages. The adsorbate's atoms vibrate harmonically on a rigid slab, with imaginary modes and those under 50 cm⁻¹ raised to that, which understates the entropy of what is loosely bound.", "°C": [200, 300, 400], "forward": {"rev-vdW-DF2_zero_point_change_to_the_top_eV": -0.08, "rev-vdW-DF2_prefactor_over_the_top_at_300_°C_per_s": "1.3e+12", "log10_rate_constant_per_s": {"rev-vdW-DF2": [4.4, 5.8, 6.8], "r²SCAN+rVV10": [5.1, 6.4, 7.3], "optB88-vdW": [3.7, 5.2, 6.3], "RPBE": [2.8, 4.4, 5.6], "range": [2.3, 2.0, 1.7], "range_without_RPBE": [1.4, 1.2, 1.0]}}, "backward": {"rev-vdW-DF2_zero_point_change_to_the_top_eV": -0.04, "rev-vdW-DF2_prefactor_over_the_top_at_300_°C_per_s": "5.6e+12", "log10_rate_constant_per_s": {"rev-vdW-DF2": [7.6, 8.5, 9.2], "r²SCAN+rVV10": [7.6, 8.5, 9.1], "optB88-vdW": [7.7, 8.6, 9.2], "RPBE": [7.6, 8.5, 9.2], "range": [0.1, 0.1, 0.1], "range_without_RPBE": [0.1, 0.1, 0.1]}}}, "in_rev-vdW-DF2": {"apart": {"NH3*": "N to 1 Co", "O*": "O to 2 Si", "NH2*": "N to 2 Si", "OH*": "O to 2 Si"}, "along_the_path": {"before": {"eV_against_the_top_on_the_structures_mesh": -0.66, "parting_N1–H4_Å": 1.04, "forming_H4–O5_Å": 2.15, "bonded": "N to 1 Si; O to 2 Si"}, "top": {"eV_against_the_top_on_the_structures_mesh": 0.0, "parting_N1–H4_Å": 2.17, "forming_H4–O5_Å": 1.0, "bonded": "N to 1 Si; O to 2 Si"}, "after": {"eV_against_the_top_on_the_structures_mesh": -0.55, "parting_N1–H4_Å": 3.82, "forming_H4–O5_Å": 0.98, "bonded": "N to 1 Co and 1 Si; O to 2 Si"}}, "at_the_top": {"bonds_to_the_slab_Å": {"N1–Si(s)": [1.79], "O5–Si(s)": [1.84, 1.92]}, "own_bonds_Å": {"N1–H2": 1.02, "N1–H3": 1.03, "H4–O5": 1.0}, "bader_charge_e": -1.58, "bader_charges_e": {"N1": -1.45, "H2": 0.38, "H3": 0.36, "H4": 0.59, "O5": -1.45}, "work_function_eV": {"clean": 5.09, "with_it": 4.62}, "largest_move_of_a_slab_atom_Å": 0.22, "wavenumbers_cm-1": "77 136 186 251 329 426 528 613 689 790 959 1486 3261 3323 3445", "structure_Å": "N1 0.00 0.00 1.61; H2 -0.72 0.00 2.34; H3 0.85 0.45 1.98; H4 1.39 -1.66 1.56; O5 1.81 -2.46 1.14; Si(s) -0.60 0.48 -0.01; Si(s) 0.67 -3.12 -0.13; Si(s) 3.29 -2.11 -0.03"}}, "doubts": ["Some of these results are doubtful; see the notes after them."], "notes_on_the_results": {"doubts": ["On a rigid slab the saddle has no imaginary mode, so its lowest one is left out of the rates."]}, "run_times": ["a search for a fragment's poses with the learned potential PET-MAD (94 atoms): 171 s on 16 vCPUs (AMD EPYC).", "a search for a step's saddles with the learned potential PET-MAD (95 atoms): 1,363 s on 16 vCPUs (AMD EPYC).", "rev-vdW-DF2 search for a saddle and its ends in our DFT code, with the learned potential PET-MAD choosing the steps (95 atoms): 4,186 s on 16 vCPUs (Intel Xeon).", "rev-vdW-DF2 relaxation of a slab in our DFT code (90 atoms): 25 s on 16 vCPUs (AMD EPYC).", "rev-vdW-DF2 single point on a slab in our DFT code, with a search for lower electronic states, 3 runs (90 to 95 atoms): 28 to 489 s each on 16 vCPUs (AMD EPYC, Intel Xeon).", "r²SCAN+rVV10 single point on a slab in our DFT code, with a search for lower electronic states, 2 runs (90 to 95 atoms): 110 to 234 s each on 16 vCPUs (AMD EPYC, Intel Xeon).", "optB88-vdW single point on a slab in our DFT code, with a search for lower electronic states, 2 runs (90 to 95 atoms): 46 to 54 s each on 16 vCPUs (AMD EPYC, Intel Xeon).", "RPBE single point on a slab in our DFT code, with a search for lower electronic states, 2 runs (90 to 95 atoms): 50 to 60 s each on 16 vCPUs (Intel Xeon).", "searches for saddles and their ends with a learned potential, and not DFT (95 atoms): 31 s on one shared H100.", "rev-vdW-DF2 force constants of an adsorbate by finite differences in our DFT code (95 atoms): 553 s on 16 vCPUs (AMD EPYC)."]}